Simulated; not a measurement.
{"formula": "Na2Cr3NbSe8", "space_group": "P2/m", "property": "Bader charges", "method": {"name": "r²SCAN, with Bader's analysis of the density", "program": "our DFT code", "known_error": "In our tests on over 100 crystals, our DFT code's and VASP's mean charges of an element differed by 0.01 e in the median, and by about 0.3 e at most, in perchlorates, where our DFT code's match a calculation with all the electrons."}, "notes": ["Sites are numbered by element in the order of the structure's list, and are given only where an element's atoms differ by 0.05 e or more.", "A Bader charge is not an oxidation state: in a salt it's usually smaller, and in an alloy it also counts how the atoms share the space.", "Our own script averages the atoms' charges, and gives any maximum of the density on a bond between two like atoms of a non-metal or metalloid to those atoms.", "The remaining notes are on the crystal's structure and ground state.", "r²SCAN can choose the wrong magnetic order, or give one to a crystal that really has none."], "caution": "The crystal's structure or ground state is in some doubt; see the notes after the results.", "values": {"mean_charges_e": {"Na": 0.86, "Cr": 1.26, "Nb": 1.89, "Se": -0.92}, "charges_of_unlike_sites_e": {"Se1": -0.94, "Se2": -0.99, "Se3": -0.88}, "mean_basin_volumes_Å3": {"Na": 9.9, "Cr": 10.6, "Nb": 13.0, "Se": 32.5}}, "structure": {"cell": {"a": 6.301, "b": 7.29, "c": 7.136, "beta": 91.07}, "sites": [["Na", "2i", 0, 0.2397, 0], ["Cr", "1g", 0.5, 0, 0.5], ["Cr", "2k", 0, 0.2527, 0.5], ["Nb", "1h", 0.5, 0.5, 0.5], ["Se", "2m", 0.1617, 0, 0.3057], ["Se", "2n", 0.1607, 0.5, 0.2891], ["Se", "4o", 0.3365, 0.2466, 0.7059]], "relaxed_in": "r²SCAN", "starting_structure": "a calculated one, made by putting other elements into a structure from the Materials Project or the Crystallography Open Database and relaxing it with the learned potential PET-OMat"}, "ground_state": {"method": "r²SCAN", "program": "our DFT code", "energy_above_hull_meV_per_atom": 11, "magnetic_order": "antiferromagnetic"}, "notes_on_the_results": {"notes": ["The remaining notes are on the crystal's structure and ground state.", "Without a U, the gap in r²SCAN of a compound with moments on an open d shell can be several times too narrow."]}, "run_times": {"this_property": ["Our DFT code, r²SCAN single point with Bader charges (28 atoms, 63 k-points, spin-polarised): 99 s on 16 vCPUs (Intel Xeon)."]}}